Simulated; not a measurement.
{"formula": "Rb2AgPdF6", "space_group": "Fm-3m", "property": "orbital make-up of the electronic states", "method": {"name": "r²SCAN, with Löwdin's projections of the states", "program": "our DFT code", "known_error": "In our tests on 61 crystals, our DFT code and VASP agreed within 0.05 eV on a centre and 1 point on a share nine times in ten, but another choice of orbitals often changes a share by 10 to 60% of itself, and typically moves a centre by 0.1 eV, or by 0.3 for an early metal's d and 0.7 for a metal's p."}, "notes": ["Our DFT code projects the states on free atoms' orbitals, made orthogonal by Löwdin's method, and our own script averages over energy, so counts and shares are approximate.", "A shell's centre is the mean energy of the middle 80% of its filled states, over all its element's atoms, and its marks are the means around their 10% and 90% points. Its count includes its share of the bonds, so a formally empty shell has one too.", "What a shell has below the lowest energy that is counted, as in the 2s bands of N, O and F, is left out, so its count can be short.", "Energies are from the Fermi level, and states are counted down to −12 eV, or −17 for Rb 4p. A shell may have gaps between its marks, so its centre is a mean and needn't be a level. Weight in a distant band can pull a mark far out, and the centre too.", "Densities of states are of both spins, and are converged to about 5%, except beside narrow peaks and in dips. Those at the Fermi level are averaged over about 0.1 eV, so beside a steep edge they take in its tail.", "The empty d shell of Rb isn't projected on, though those of Ca, Sr and Ba are. So the other atoms' figures take in part of that weight, and can read up to about a fifth higher than they would beside one of those three.", "The rest of the states lies in shells that aren't named, such as most elements' outer s, or in no orbital, as between the atoms. Most metals' empty p shells aren't projected on, so their neighbours' counts and shares take in part of that weight.", "These states are calculated without spin–orbit coupling, which would split Rb 4p.", "The remaining notes are on the crystal's structure and ground state.", "Without a U, r²SCAN can turn an insulating oxide or halide with moments into a metal.", "r²SCAN can give a metal moments that are too large, or that the real one lacks, and can choose the wrong order."], "caution": "The crystal's structure or ground state is in some doubt; see the notes after the results.", "values": {"filled_shells": {"Rb 4p": {"electrons_per_atom": 6.0, "centre_eV": -9.94, "lower_mark_eV": -10.1, "upper_mark_eV": -9.8}, "Ag 4d": {"electrons_per_atom": 9.7, "centre_eV": -2.42, "lower_mark_eV": -5.1, "upper_mark_eV": -1.3}, "Pd 4d": {"electrons_per_atom": 8.1, "centre_eV": -3.05, "lower_mark_eV": -6.3, "upper_mark_eV": -1.3}, "F 2p": {"electrons_per_atom": 5.7, "centre_eV": -4.52, "lower_mark_eV": -6.2, "upper_mark_eV": -2.6}}, "states_at_the_fermi_level_per_eV_per_atom": 0.14, "mean_states_per_eV_per_atom_in_ranges_from_the_fermi_level": {"−1.5 to 0 eV": 0.23, "−0.3 to 0 eV": 0.15, "0 to 0.3 eV": 0.15, "0 to 1.5 eV": 0.17}, "shares_at_the_fermi_level_percent": {"Pd 4d": 40, "F 2p": 39, "Ag 4d": 18, "the rest": 3}, "states_at_the_fermi_level_per_eV_per_atom_of_its_element": {"Ag 4d": 0.25, "Pd 4d": 0.54, "F 2p": 0.089}}, "structure": {"cell": {"a": 8.675}, "sites": [["Rb", "8c", 0.25, 0.25, 0.25], ["Ag", "4a", 0, 0, 0], ["Pd", "4b", 0.5, 0.5, 0.5], ["F", "24e", 0.2616, 0, 0]], "relaxed_in": "r²SCAN", "starting_structure": "a calculated one from the Materials Project"}, "ground_state": {"method": "r²SCAN", "program": "our DFT code", "energy_above_hull_meV_per_atom": 0, "magnetic_order": "ferromagnetic"}, "notes_on_the_results": {"notes": ["Within 1.5 eV of the Fermi level the density of states, per eV and atom and averaged over about 0.1 eV, is highest (1.51) at the lower end of that range. Within 1.5 eV of the Fermi level it is lowest (0.004) at −0.80 eV.", "The remaining notes are on the crystal's structure and ground state.", "The Pd ions lie on a symmetry axis and, by a rough count from the net moment, may have their d level partly filled. Uniform strains that split it led to no clearly lower state, but no run started from a Jahn–Teller distortion that alternates from ion to ion. So r²SCAN could have missed a gap that needs such a distortion, or an order of the orbitals or charges."]}, "run_times": {"this_property": ["Our DFT code, r²SCAN single point with density of states (10 atoms, 7×7×7 k-mesh, 13×13×13 k-mesh for the density of states, spin-polarised): 31 s on 16 vCPUs (Intel Xeon)."]}}